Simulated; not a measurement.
{"material": "AlN with In on 8.33% of the cation sites, as a (0001) film at -1% biaxial strain", "series": ["AlN with 4 X on cation sites, in a cell of 48 formula units, as a film at -1% strain: the element X changes", "AlN with 4 In on cation sites, in a cell of 48 formula units, as a film: the strain changes", "AlN with n In on cation sites, in a cell of 48 formula units, as a film at -1% strain: the number n changes"], "method": "Plane-wave PAW DFT in our DFT code, with static nuclei, in a neutral periodic cell of 48 formula units, Al44In4N48. Structures were searched with the learned potential PET-MAD, which also proposed the steps, and relaxed on r²SCAN+rVV10's forces at the k-point (¼, ¼, ¼). Values in r²SCAN, PBEsol and LDA are each relaxed again in that functional, on its own lattice, and HSE06's are single points on the r²SCAN+rVV10 structures. Energies, gaps and charges are taken on four k-points that include Γ, after a search for lower electronic states, which also tries spin in the main method, and in the others if the gap is narrow. A gap is between the last filled and the first empty level there, a defect's included. The smooth cutoff is centred at 570 eV, or 510 eV in HSE06. The film is a bulk cell with no surfaces, whose plane is held at this strain from the same composition's stress-free wurtzite phase (positive is tensile). Its height is free. The cations are in one fixed quasi-random arrangement. Coordinations are Hoppe's effective ones, with their weighted bond lengths. The layered structure is the wurtzite's own cell, relaxed with each column's mean buckling held at zero, so it needn't be a minimum. Two cells' levels are lined up by the mean electrostatic potential at their N atoms. There is no vibrational, surface or interface energy.", "known_errors": ["The checks against measurements give mean differences, for r²SCAN+rVV10 unless another method is named. Our marks were set beforehand. A value's is in brackets, and changes between compositions or stresses have to be within 50% of their size, with 80% going the right way.", "The lattice constant a, against AlScN and GaScN films: 0.8% off on 13 values (mark 1%); the changes are 31% off; 9 of 9 go the right way. This met our marks.", "The ratio c/a, against AlScN, AlBN, GaScN and ZnMgO films: 0.9% off on 20 values (mark 1.5%); the changes are 33% off; 12 of 12 go the right way. This met our marks.", "The HSE06 gap, against AlScN, AlBN, AlYN and ZnMgO films: 12% off on 13 values (mark 10%); the changes are 39% off; 7 of 8 go the right way. This missed our marks.", "The dopant's share past which rock salt is lower than wurtzite, against where it first appears in films: 33% off on 4 values (mark 25%). This missed our marks. It's 49% against 35 to 40% in AlScN, 37% against 58% in ZnMgO, and 19% against 30% in AlCrN.", "Other dopants weren't checked, nor the effects of vacancies or strain.", "VASP's r²SCAN+rVV10 differs by 1% on 7 energies (of 339 meV per formula unit on average).", "In undoped crystals, on 33 energies (of 350 meV per formula unit on average), the differences from the RPA are 3% for r²SCAN+rVV10, 5% for r²SCAN, 9% for PBEsol, 6% for LDA and 4% for HSE06.", "A doped cell's stress-free phases are searched twice, the second time harder. So a lower form may remain.", "Another quasi-random arrangement of the dopants changed 36 energies between phases by 5% on average, and 27 meV per formula unit at most."], "energy_over_the_wurtzite_phase_meV_per_formula_unit": {"layered hexagonal (held flat)": {"r²SCAN+rVV10": 554.2, "r²SCAN": 555.5, "PBEsol": 516.1, "LDA": 532.4, "HSE06": 548.3, "methods_agree_on_the_sign": "yes"}}, "lowest_of_these": {"r²SCAN+rVV10": "wurtzite", "r²SCAN": "wurtzite", "PBEsol": "wurtzite", "LDA": "wurtzite", "HSE06": "wurtzite"}, "changes": {"from": "AlN with In on 8.33% of the cation sites, as a (0001) film at 0% biaxial strain", "the layered hexagonal (held flat) phase's energy over the wurtzite phase's, in meV per formula unit": {"r²SCAN+rVV10": 81.1, "r²SCAN": 78.9, "PBEsol": 79.5, "LDA": 83.3, "HSE06": 79.7, "methods_agree_on_the_sign": "yes"}, "the wurtzite phase's gap, in eV": {"r²SCAN+rVV10": 0.14, "r²SCAN": 0.14, "PBEsol": 0.14, "LDA": 0.14, "HSE06": 0.15, "methods_agree_on_the_sign": "yes"}, "the wurtzite phase's last filled and first empty levels, in eV": {"HSE06": [-0.09, 0.06]}}, "phases": {"wurtzite": {"search": "PET-MAD relaxed 17 starts, of which 17 kept this phase, and r²SCAN+rVV10 refined 1.", "r²SCAN+rVV10": {"a_A": 3.107, "c_A": 5.065, "c_over_a": 1.63, "mean_u": 0.3784, "least_and_most_buckling_of_a_column_A": [0.51, 0.67], "volume_per_cation_site_A3": 21.17, "by_element": {"Al": {"coordination": 4.0, "bond_A": 1.885, "bader_charge_e": 2.5}, "In": {"coordination": 4.0, "bond_A": 2.096, "bader_charge_e": 1.55}, "N": {"coordination": 3.9, "bond_A": 1.893, "bader_charge_e": -2.42}}, "mean_stress_in_the_plane_GPa": -4.9}, "r²SCAN": {"a_A": 3.111, "c_A": 5.072}, "PBEsol": {"a_A": 3.115, "c_A": 5.078}, "LDA": {"a_A": 3.09, "c_A": 5.039}, "gap_eV": {"r²SCAN+rVV10": 4.15, "r²SCAN": 4.16, "PBEsol": 3.5, "LDA": 3.74, "HSE06": 4.94}}, "layered hexagonal (held flat)": {"r²SCAN+rVV10": {"a_A": 3.107, "c_A": 4.59, "c_over_a": 1.477, "mean_u": 0.5, "least_and_most_buckling_of_a_column_A": [0.0, 0.0], "volume_per_cation_site_A3": 19.18, "by_element": {"Al": {"coordination": 3.3, "bond_A": 1.793, "bader_charge_e": 2.52}, "In": {"coordination": 3.7, "bond_A": 2.019, "bader_charge_e": 1.64}, "N": {"coordination": 3.2, "bond_A": 1.8, "bader_charge_e": -2.45}}, "mean_stress_in_the_plane_GPa": -40.1}, "r²SCAN": {"a_A": 3.111, "c_A": 4.616}, "PBEsol": {"a_A": 3.115, "c_A": 4.589}, "LDA": {"a_A": 3.09, "c_A": 4.534}, "gap_eV": {"r²SCAN+rVV10": 3.56, "r²SCAN": 3.55, "PBEsol": 2.93, "LDA": 3.19, "HSE06": 4.29}, "last_filled_and_first_empty_levels'_shifts_from_the_wurtzite_phase_eV": {"HSE06": [1.32, 0.68]}}}, "r²SCAN+rVV10_structure_of_the_wurtzite_phase": {"cell_A": [[9.321, 0.0, 0.0], [0.0, 10.763, 0.0], [0.0, 0.0, 10.129]], "fractional_positions": {"Al": "0.9989 0.0016 0.9997; 0.1653 0.2501 0.9997; 0.0011 0.1667 0.2495; 0.1621 0.4160 0.2464; 0.9957 0.9997 0.4993; 0.1619 0.2511 0.4993; 0.9999 0.1668 0.7490; 0.1611 0.4166 0.7548; 0.9983 0.5006 0.9997; 0.1647 0.7497 0.0005; 0.0023 0.6669 0.2494; 0.1628 0.9162 0.2451; 0.9951 0.4990 0.5000; 0.1616 0.7518 0.4991; 0.0011 0.6658 0.7492; 0.1624 0.9161 0.7551; 0.3326 0.0001 0.0000; 0.5007 0.2469 0.0051; 0.3307 0.1691 0.2464; 0.5026 0.4115 0.2462; 0.5047 0.2467 0.4948; 0.3312 0.1646 0.7541; 0.3306 0.5017 0.0058; 0.4985 0.7512 0.9962; 0.3300 0.6721 0.2472; 0.5003 0.9195 0.2454; 0.5026 0.7527 0.5051; 0.3291 0.6725 0.7544; 0.5019 0.9169 0.7550; 0.6683 0.0003 0.9994; 0.8337 0.2494 0.9992; 0.6690 0.1645 0.2493; 0.8363 0.4122 0.2499; 0.6720 0.9982 0.4991; 0.8336 0.2487 0.4988; 0.6684 0.1619 0.7487; 0.8374 0.4154 0.7503; 0.6698 0.4986 0.0015; 0.8366 0.7519 0.9958; 0.8369 0.9198 0.2488; 0.6745 0.4981 0.5021; 0.8361 0.7510 0.5047; 0.6700 0.6693 0.7499; 0.8352 0.9175 0.7500", "In": "0.3325 0.0001 0.5001; 0.5008 0.4134 0.7546; 0.3319 0.5013 0.4946; 0.6670 0.6684 0.2517", "N": "0.0002 0.0034 0.1866; 0.1648 0.2507 0.1860; 0.9989 0.1646 0.4390; 0.1469 0.4101 0.4309; 0.0004 0.0011 0.6885; 0.1671 0.2507 0.6896; 0.9999 0.1670 0.9370; 0.1653 0.4168 0.9429; 0.9977 0.5012 0.1870; 0.1645 0.7499 0.1866; 0.9981 0.6644 0.4392; 0.1479 0.9110 0.4307; 0.9998 0.4995 0.6885; 0.1643 0.7530 0.6883; 0.0008 0.6657 0.9366; 0.1644 0.9163 0.9426; 0.3310 0.0018 0.1905; 0.5010 0.2447 0.1906; 0.3313 0.1843 0.4314; 0.5194 0.4100 0.4343; 0.3312 0.9972 0.7092; 0.4993 0.2308 0.6810; 0.3332 0.1681 0.9418; 0.4988 0.4158 0.9621; 0.3327 0.5012 0.1962; 0.4851 0.7588 0.1795; 0.3339 0.6875 0.4330; 0.5179 0.9106 0.4315; 0.3160 0.5093 0.7018; 0.4989 0.7508 0.6938; 0.3315 0.6675 0.9413; 0.5014 0.9183 0.9411; 0.6690 0.9996 0.1867; 0.8351 0.2474 0.1880; 0.6703 0.1628 0.4373; 0.8343 0.4139 0.4377; 0.6681 0.9965 0.6883; 0.8327 0.2491 0.6882; 0.6666 0.1669 0.9378; 0.8342 0.4153 0.9377; 0.6706 0.4847 0.1849; 0.8503 0.7592 0.1814; 0.6684 0.6659 0.4598; 0.8342 0.9146 0.4380; 0.6831 0.5063 0.6871; 0.8369 0.7524 0.6922; 0.6675 0.6664 0.9405; 0.8339 0.9184 0.9370"}}, "run_times": ["one phase's search with PET-MAD, and its r²SCAN+rVV10 relaxations in our DFT code (96 atoms): 124 s on 4 vCPUs (AMD EPYC).", "one phase's search with PET-MAD, and its r²SCAN+rVV10 relaxations in our DFT code (96 atoms): 125 s on 8 vCPUs (AMD EPYC).", "one phase's r²SCAN+rVV10 relaxations in our DFT code as a clamped film, with starts and steps from PET-MAD (96 atoms): 136 s on 8 vCPUs (AMD EPYC).", "one route's r²SCAN+rVV10 relaxations and elastic bands in our DFT code, with starts and steps from PET-MAD (96 atoms): 439 s on 8 vCPUs (AMD EPYC).", "r²SCAN+rVV10 single points in our DFT code, with a search for lower electronic states and Bader charges (96 atoms): 197 s on 8 vCPUs (AMD EPYC).", "the phases, bands and saddle relaxed again in r²SCAN, in our DFT code, with steps from PET-MAD (96 atoms): 364 s on 8 vCPUs (AMD EPYC).", "r²SCAN single points in our DFT code, with a search for lower electronic states (96 atoms): 55 s on 8 vCPUs (AMD EPYC).", "the phases, bands and saddle relaxed again in PBEsol, in our DFT code, with steps from PET-MAD (96 atoms): 261 s on 8 vCPUs (AMD EPYC).", "PBEsol single points in our DFT code, with a search for lower electronic states (96 atoms): 70 s on 8 vCPUs (Intel Xeon).", "the phases, bands and saddle relaxed again in LDA, in our DFT code, with steps from PET-MAD (96 atoms): 350 s on 8 vCPUs (Intel Xeon).", "LDA single points in our DFT code, with a search for lower electronic states (96 atoms): 58 s on 8 vCPUs (Intel Xeon).", "HSE06 single points in our DFT code, with a search for lower electronic states (96 atoms): 457 s on 16 vCPUs (Intel Xeon)."]}